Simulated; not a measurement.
{"formula": "Nb", "space_group": "Im-3m", "property": "the elastic constants, and the bulk, shear and Young's moduli", "method": {"name": "small strains, starting from the crystal as relaxed in optB86b-vdW", "program": "VASP 6.6.1", "run_in": "optB86b-vdW", "as_run": ["VASP strained the relaxed crystal, in optB86b-vdW."], "in_general": "The cell is strained slightly along each independent direction, its atoms are relaxed, and the elastic constants are read from the stresses, in the ground state's own method and magnetic order. The moduli are Hill's means for a dense polycrystal at 0 K. They say how a perfect crystal gives at first, and nothing of when it yields or breaks. Our DFT code, VASP or ABINIT gives the forces and stresses, and our own scripts fit the constants to them. Outside our DFT code they also relax the atoms, and they correct VASP's stress for its cutoff."}, "notes": ["VASP strained the relaxed crystal, in optB86b-vdW."], "caution": "Some of these results are doubtful; see the notes after them.", "structure": {"cell": {"a": 3.289}, "sites": [["Nb", "2a", 0, 0, 0]], "relaxed_in": "optB86b-vdW", "starting_structure": "a measured one from the Crystallography Open Database"}, "values": {"bulk_modulus_in_GPa": 179, "shear_modulus_in_GPa": 25, "Young's_modulus_in_GPa": 72}, "notes_on_the_results": {"notes": ["Elastic constants in GPa (atoms relaxed under strains of about 2%): C₁₁ = 254, C₁₂ = 142, C₄₄ = 13.7.", "A polycrystal, by Hill's mean: bulk modulus 179 GPa, shear modulus 25.2 GPa, Young's modulus 72.2 GPa, Poisson's ratio 0.43. The crystal is so anisotropic that the mean is only a rough guide, since Reuss's and Voigt's bounds put the shear modulus between 19.7 and 30.7 GPa."]}, "run_times": {"this_calculation": ["The learned potential PET-OMat, finite-difference Hessian to precondition DFT's relaxation, 2 runs (1 atom): 1 s each on 4 vCPUs (AMD EPYC).", "VASP, optB86b-vdW relaxation in a fixed cell for the elastic constants, 2 runs (1 atom, 29×29×29 k-mesh, 1 step): 1.8 to 2.1 min each on 16 vCPUs (AMD EPYC).", "Together these used 63 vCPU-minutes."]}}